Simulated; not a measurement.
{"title": "Selective deposition: a molecule's loss from a full layer of EtOH [ethanol] on amorphous Al₂O₃ with 7.2 OH per nm², by H₂ [hydrogen]", "notation": "A star marks what is bound to the surface. Where an atom or a bond is called the face's, it may be the layer's.", "scope": "Only a few sorts of loss were searched, and “the by-product” is whatever leaves the layer. No other isomer of what leaves was searched.", "series": [{"series": "Selective deposition: a molecule's loss from a layer of EtOH [ethanol] on each surface, by H₂ [hydrogen]", "what_changes": "the surface"}, {"series": "Selective deposition: a molecule's loss from a layer of each inhibitor on amorphous Al₂O₃ with 7.2 OH per nm², by H₂ [hydrogen]", "what_changes": "the inhibitor"}, {"series": "Selective deposition: a molecule's loss from a layer of EtOH [ethanol] on amorphous Al₂O₃ with 7.2 OH per nm², by each co-reactant", "what_changes": "the co-reactant"}], "method": {"slab": "The slab was cut from a glass that the learned potential PET-MAD-S 1.6 quenched from the melt, and that r²SCAN+rVV10 relaxed to zero stress. Its lower part is held, and carries three split water molecules. That potential placed the water, and annealed the slab, and r²SCAN+rVV10 then chose among several forms. It carries a layer of C₂H₅O from EtOH, held by O–Al bonds, in place of some of the face's OH (EtOH + OH* → C₂H₅O* + H₂O), with 6 in the cell, or 5.4 per nm². Learned potentials proposed that packing, and it's full by our own criterion. For each sort of loss up to three molecules were tried, from the half that the potential finds better held (or the nearest pairs, for a disulfide), and the easiest is given. A weaker one may go sooner, and the last ones later. For this record DFT relaxed all but the 52 held atoms of the slab's 147 (Al₃₆C₁₂H₃₈O₆₁), in a periodic cell of 10.36 by 10.70 Å at 90° (1.11 nm²) that is 30 Å high.", "dft": "Plane-wave PAW DFT, with a cutoff of 540 eV (around which the plane waves fade out), the Γ point alone, Gaussian smearing of 0.01 eV and a dipole correction. Each gas is one molecule in a box, at the same cutoff. Structures were converged on r²SCAN+rVV10's own forces, to 0.03 eV/Å unless a doubt says otherwise, by our optimiser, in which a learned potential only chooses the next point. Each energy is then a single point with a search for lower electronic states, magnetic ones included. The values in HSE06-D3(BJ), optB88-vdW, rev-vdW-DF2 and ωB97M-V are such single points on r²SCAN+rVV10's structures, and not those methods' own minima or saddles.", "search_for_poses": "The bound state is the lowest unreacted one that the searches for reactions met, so only places near the reacting sites were tried.", "search_for_reactions": "The sorts of reaction were chosen by rule, from the molecule's groups and the face's sites. Each was searched with the potential PET-MAD (PET-MAD-S 1.6, learned from r²SCAN without spin), with D3(BJ) added, from many docked starts at a few sites of each kind, by climbing from half-made bonds and by driving them. DFT followed the likeliest paths of the likeliest sorts, going by their tops and by how firmly their products are held. A product is its own path's, and a lower one may lie at another site. A saddle has a negative curvature in DFT, and was followed down on both sides. No barrier was searched for between the gas, the bound state and a path's own start. A lower path, or another reaction altogether, may exist.", "warnings": "The optimiser's points go through the program's interface for dynamics, which can warn of a trajectory's energy whenever the search jumps to an unrelated structure. A real change of electronic state at a given structure shows against its single point, and is then listed as a doubt.", "states": "All of these are r²SCAN+rVV10's, unless a key names another method. An atom's number is its place in the cell, and a bonded neighbour is any atom within about 1.3 times the sum of the covalent radii, which at a saddle can be a mere contact. Energies count from the surface before the step, with any arriving gas far away. An imaginary wavenumber is from DFT's curvature along a direction that the optimiser's model gave, so its size is a lower limit. A slab's gap and edges are those of the whole thin slab at its k-points, surface states and underside included, so they aren't the material's own. Where a molecule has no bound empty level, its LUMO is a state of its box. The dipole is the whole cell's, and is positive where its positive end is on top. Lists of vibrations hold the other atoms still, and so can give a smaller imaginary one. Positions are those of the molecule and the atoms that hold it, with the vacuum along +z."}, "known_errors": ["This method's transition states missed our check against measurements: r²SCAN+rVV10 put 18 of 19, mostly of small molecules on silicon and metals, lower against the gas than experiments do, and was off by 0.38 eV on average (76% of their mean size, or 3.7 decades in a rate at 250 °C), and rev-vdW-DF2 by 0.30 eV (59%). A second check judged r²SCAN+rVV10's mean errors by pass marks that we fixed beforehand. Its measurements are mostly of small molecules, and its desorptions mostly of weakly bound ones, near 200 K. The 55 free-energy barriers to desorption from metals were 22% off, mostly too high, which passes, but is no better than guessing one value for all (rev-vdW-DF2 was 30% off, mostly too low, and misses). Without Au and Ag r²SCAN+rVV10's error is 32%, which would miss. The 31 on bare oxides and graphite were 18% off, which passes (rev-vdW-DF2 was 29% off, and misses). The 20 prefactors of desorption were 1.5 decades off, mostly too high, which only just passes, but is no better than guessing one value for all. The 16 free-energy barriers to a first reaction on metals were 26% off, mostly too low, which misses (rev-vdW-DF2 was 26% off, mostly too low, and misses). The 14 free-energy barriers to a layer's decomposition on metals were 51% off, mostly too high, which misses, and is no better than guessing one value for all (rev-vdW-DF2 was 50% off, and misses). The worst was four times too high, in a perfect layer that left its fragments no free site, and 3 more layers gave no value. The 10 chances that a precursor reacts at a collision were 4.2 decades off, too high in 8, which misses, and is no better than guessing one value for all (rev-vdW-DF2 was 4.0 decades off, too high in 8, and misses). About half of those references are our estimates from the dose that saturates a face, whereas the calculation is for its best site. The 12 chances that H₂ or CH₄ reacts at a collision with a metal were 1.6 decades off, too high in 12, which passes (rev-vdW-DF2 was 1.0 decades off, too high in 10, and passes). The 43 full layers' densities were 27% off, which misses. On metals the outcome was right for 42 of 43 molecules that react on heating, and 18 of 27 that leave whole, which misses. Another 5 of its slowest cases hadn't ended. No rate was checked for a precursor of Mo, Ru or Hf, on a native oxide, or for any precursor on a layer.", "Outside the rates, energies are electronic ones, extrapolated to no smearing, with no zero-point, thermal or entropy terms and no spin–orbit coupling. They hold for this slab and coverage, and the slab's size wasn't varied for this case.", "The layer is one small, perfect patch, and its neighbours' rearranging adds noise to every energy. A molecule beside a gap, a step or an earlier loss may go much sooner. One that has made further bonds to the face or to its neighbours, which this layer leaves out, may go much later.", "These are calculated steps on ideal slabs, and no forecast of whether or where a film grows, even where the methods agree. A rule that we built on such steps called 22 of 50 published cases of selective deposition rightly (44%), where always saying “no selectivity” gets 25.", "The Al₂O₃ slab isn't in its lowest form. The values here count from the slab as it was prepared, unless they say otherwise."], "doubts": ["This is one patch of 1.1 nm² of one glass, whose sites differ from each other and from other patches'.", "Some of these results are doubtful; see the notes after them."], "binding": {"reference": "The binding counts from another form of the surface, 0.04 eV below the prepared one in r²SCAN+rVV10, which was met in this search, so that the surface's own rearrangement isn't taken for binding. “The surface alone” below is that form, whose levels and dipole can differ from the prepared one's.", "value": {"quantity": "adsorption energy, which is negative where it binds. With its sign turned it's the barrier to desorption, if none lies in the way of adsorption", "eV": {"r²SCAN+rVV10": -0.07, "HSE06-D3(BJ)": -0.08, "optB88-vdW": -0.09, "rev-vdW-DF2": -0.05, "ωB97M-V": -0.11}, "agreement": "The slab's 5 methods with dispersion agree on the sign, and span 0.06 eV, about a value near zero."}, "held_by": "no bond or hydrogen bond, going by distances", "shortest_distances_Å": {"its H to the face's O": 2.49}, "states": {"the surface alone": {"bonded_neighbours_Å": {"O126": "C125 1.40, Al72 1.79", "H136": "C132 1.09"}, "bader_charges_e": {"O126": -1.39, "H136": 0.03}, "gap_eV": {"r²SCAN+rVV10": 3.84, "HSE06-D3(BJ)": 4.87}, "band_edges_from_the_vacuum_eV": {"r²SCAN+rVV10": {"highest_filled": -5.61, "lowest_empty": -1.77}, "HSE06-D3(BJ)": {"highest_filled": -6.41, "lowest_empty": -1.54}}, "dipole_e_Å": -0.05}, "the free molecule": {"bonded_neighbours_Å": {"H148": "H149 0.74", "H149": "H148 0.74"}, "bader_charges_e": {"H148": 0.0, "H149": 0.0}, "homo_lumo_gap_eV": {"r²SCAN+rVV10": 10.91, "HSE06-D3(BJ)": 11.49}}, "the bound molecule": {"bonded_neighbours_Å": {"O126": "C125 1.40, Al72 1.79", "H136": "C132 1.09", "H148": "H149 0.75", "H149": "H148 0.75"}, "bader_charges_e": {"O126": -1.39, "H136": 0.03, "H148": 0.01, "H149": -0.01, "sum over the atoms from the gas": 0.0}, "gap_eV": {"r²SCAN+rVV10": 3.84, "HSE06-D3(BJ)": 4.88}, "dipole_e_Å": -0.06}}, "vibrations": {"method": "r²SCAN+rVV10, harmonic, with imaginary wavenumbers written as negative", "moving_atoms": "H2", "zero_point_energy_less_the_reactants_eV": 0.09, "wavenumbers_per_cm": [4354, 443, 339, 286, 269, 184]}, "positions_Å": "Al72 2.92 -2.31 14.92; C125 2.88 -2.87 17.75; O126 3.10 -2.00 16.67; C132 8.18 -4.54 18.12; H136 7.57 -3.64 18.14; H148 6.21 -2.03 17.47; H149 5.48 -2.17 17.38"}, "reactions": [{"sort": "the group's replacement by the co-reactant", "equation": "C₂H₅O* + H₂ → EtOH + H*", "reacting_bonds": {"where_the_path's_search_began": "at an Al atom bonded to four O, for the second molecule that was tried", "bonds_to_form": ["H149–O102", "H148–Al82"], "bonds_to_break": ["H148–H149"], "bonds_free_to_break_or_stay": ["O102–Al74", "O102–Al82"]}, "outcome": "One saddle was found on the path.", "reference": "Its energies count from another form of the surface, 0.04 eV below the prepared one in r²SCAN+rVV10.", "values": [{"quantity": "barrier, from the bound molecule to the highest saddle", "eV": {"r²SCAN+rVV10": 1.47, "HSE06-D3(BJ)": 1.5, "optB88-vdW": 1.51, "rev-vdW-DF2": 1.42, "ωB97M-V": 1.67}, "agreement": "The slab's 5 methods with dispersion span 0.25 eV, or 17% of r²SCAN+rVV10's value."}, {"quantity": "energy of the highest saddle, from the reactants apart", "eV": {"r²SCAN+rVV10": 1.39, "HSE06-D3(BJ)": 1.42, "optB88-vdW": 1.42, "rev-vdW-DF2": 1.37, "ωB97M-V": 1.57}, "agreement": "The slab's 5 methods with dispersion agree on the sign, and span 0.20 eV, or 14% of r²SCAN+rVV10's value."}, {"quantity": "reaction energy with all the products on the surface, from the reactants apart", "eV": {"r²SCAN+rVV10": 1.32, "HSE06-D3(BJ)": 1.29, "optB88-vdW": 1.34, "rev-vdW-DF2": 1.28, "ωB97M-V": 1.43}, "agreement": "The slab's 5 methods with dispersion agree on the sign, and span 0.15 eV, or 11% of r²SCAN+rVV10's value."}, {"quantity": "reaction energy with the by-product in the gas, from the reactants apart", "eV": {"r²SCAN+rVV10": 2.09, "HSE06-D3(BJ)": 1.91, "optB88-vdW": 2.14, "rev-vdW-DF2": 1.94, "ωB97M-V": 2.12}, "agreement": "The slab's 5 methods with dispersion agree on the sign, and span 0.23 eV, or 11% of r²SCAN+rVV10's value."}, {"quantity": "desorption energy of the by-product, which includes the surface's relaxation afterwards, with no barrier searched for", "eV": {"r²SCAN+rVV10": 0.77, "HSE06-D3(BJ)": 0.62, "optB88-vdW": 0.8, "rev-vdW-DF2": 0.66, "ωB97M-V": 0.69}, "agreement": "The slab's 5 methods with dispersion agree on the sign, and span 0.18 eV, or 23% of r²SCAN+rVV10's value."}], "states": [{"state": "the path's start", "is": "a minimum", "energy_eV": -0.07, "lengths_Å": {"H149–O102": 4.54, "H148–Al82": 3.27, "H148–H149": 0.75, "O102–Al74": 1.93, "O102–Al82": 1.82}, "bonded_neighbours_Å": {"Al74": "O110 1.75, O88 1.79, O76 1.88, O69 1.92, O102 1.93", "Al82": "O118 1.72, O76 1.75, O85 1.80, O102 1.82", "O102": "C101 1.43, Al82 1.82, Al74 1.93", "H148": "H149 0.75", "H149": "H148 0.75"}, "bader_charges_e": {"Al74": 2.59, "Al82": 2.58, "O102": -1.46, "H148": 0.01, "H149": -0.01, "sum over the atoms from the gas": 0.0}, "gap_eV": {"r²SCAN+rVV10": 3.84, "HSE06-D3(BJ)": 4.88}, "dipole_e_Å": -0.06}, {"state": "the saddle", "is": "a saddle", "energy_eV": 1.39, "lengths_Å": {"H149–O102": 1.33, "H148–Al82": 1.77, "H148–H149": 0.91, "O102–Al74": 1.87, "O102–Al82": 2.98}, "angles_deg": {"H148–H149–O102": 178, "Al74–O102–H149": 106, "Al82–O102–H149": 37, "H149–H148–Al82": 96, "O102–Al82–H148": 48}, "imaginary_wavenumber_per_cm": 354, "bonded_neighbours_Å": {"Al74": "O110 1.76, O88 1.80, O76 1.86, O102 1.87, O69 1.98", "Al82": "O76 1.75, O118 1.79, O85 1.88, O70 2.02, H148 1.77", "O102": "C101 1.42, Al74 1.87", "H148": "H149 0.91, Al82 1.77", "H149": "H148 0.91"}, "bader_charges_e": {"Al74": 2.59, "Al82": 2.57, "O102": -1.31, "H148": -0.49, "H149": 0.38}, "gap_eV": {"r²SCAN+rVV10": 3.64, "HSE06-D3(BJ)": 4.66}, "dipole_e_Å": -0.14, "other_bonds_since_the_reactants": "O70–Al82 formed"}, {"state": "the path's end", "is": "a minimum", "energy_eV": 1.32, "lengths_Å": {"H149–O102": 1.05, "H148–Al82": 1.67, "H148–H149": 1.23, "O102–Al74": 1.95, "O102–Al82": 3.01}, "bonded_neighbours_Å": {"Al74": "O110 1.75, O88 1.79, O76 1.84, O69 1.93, O102 1.95", "Al82": "H148 1.67, O76 1.77, O118 1.81, O85 1.92, O70 2.10", "O102": "H149 1.05, C101 1.44, Al74 1.95", "H148": "Al82 1.67", "H149": "O102 1.05"}, "bader_charges_e": {"Al74": 2.59, "Al82": 2.55, "O102": -1.28, "H148": -0.68, "H149": 0.55}, "gap_eV": {"r²SCAN+rVV10": 3.82, "HSE06-D3(BJ)": 4.84}, "dipole_e_Å": -0.06, "other_bonds_since_the_reactants": "O70–Al82 formed"}, {"state": "the surface after the step", "is": "a minimum", "lengths_Å": {"H148–Al82": 1.69}, "bonded_neighbours_Å": {"Al74": "O110 1.73, O88 1.78, O76 1.84, O69 1.88, H148 2.02", "Al82": "H148 1.69, O118 1.72, O76 1.75, O85 1.81", "H148": "Al82 1.69, Al74 2.02"}, "bader_charges_e": {"Al74": 2.57, "Al82": 2.54, "H148": -0.8}, "gap_eV": {"r²SCAN+rVV10": 3.81, "HSE06-D3(BJ)": 4.82}, "band_edges_from_the_vacuum_eV": {"r²SCAN+rVV10": {"highest_filled": -5.79, "lowest_empty": -1.99}, "HSE06-D3(BJ)": {"highest_filled": -6.59, "lowest_empty": -1.77}}, "dipole_e_Å": -0.18, "other_bonds_since_the_reactants": "Al74–H148 formed"}, {"state": "the leaving gas", "is": "a molecule of C₂H₆O", "lengths_Å": {"H149–O102": 0.96}, "bonded_neighbours_Å": {"O102": "H149 0.96, C101 1.43", "H149": "O102 0.96"}, "bader_charges_e": {"O102": -1.11, "H149": 0.56}, "homo_lumo_gap_eV": {"r²SCAN+rVV10": 6.35, "HSE06-D3(BJ)": 6.97}}], "vibrations_at_its_top": {"method": "r²SCAN+rVV10, harmonic, with imaginary wavenumbers written as negative", "moving_atoms": "C2H7AlO2", "zero_point_energy_less_the_reactants_eV": 0.13, "wavenumbers_per_cm": [3095, 3088, 3035, 3014, 2996, 2263, 1641, 1512, 1487, 1474, 1401, 1385, 1311, 1225, 1172, 1143, 1105, 1066, 903, 826, 794, 655, 595, 549, 514, 485, 364, 331, 317, 284, 268, 187, 160, 120, 79, -272]}, "positions_Å": {"the saddle": "O69 10.53 2.90 14.37; O70 8.92 -1.92 14.05; Al74 9.15 2.58 15.75; O76 9.31 0.91 14.95; Al82 8.53 -0.56 15.50; O85 6.79 -0.77 14.81; O88 8.64 4.23 15.27; C100 6.08 1.88 18.42; C101 6.65 2.78 17.33; O102 7.50 2.07 16.44; H103 5.40 2.46 19.04; H104 6.87 1.48 19.06; H105 5.53 1.04 17.99; H106 5.82 3.22 16.76; H107 7.20 3.61 17.78; O110 10.15 2.72 17.19; O118 9.74 -1.33 16.56; H148 7.73 -0.09 17.00; H149 7.61 0.79 16.79", "the surface after the step": "O69 10.55 2.90 14.34; Al74 9.27 2.53 15.67; O76 9.41 0.85 14.94; Al82 8.06 0.09 15.76; O85 6.71 -0.68 14.83; O88 8.62 4.15 15.32; O110 9.99 2.52 17.24; O118 8.49 -0.95 17.05; H148 7.54 1.63 16.22"}}], "rates": {"about": "Rates are by transition-state theory, from each named method's energies on r²SCAN+rVV10's structures, with a value for each temperature. The spread is the range of the methods' logarithms. rev-vdW-DF2 and optB88-vdW are close kin, so their agreement shows little. Gases are ideal, with their translation, rigid rotation, symmetry number and spin. Calculated vibrations are r²SCAN+rVV10's harmonic ones, of the whole molecule and of the surface's light atoms that it engages. A small imaginary one counts as real, and any under 50 cm⁻¹ is raised to that. Every site is taken to cover 0.2 nm², to match the calculated one, to ignore its neighbours and to trap each molecule that strikes it while it's empty. Desorption follows from that by detailed balance. “At once” marks a constant over kT/h, about 10¹³ s⁻¹, where this theory fails and no spread is given. A reaction's rate is how fast an unreacted site is converted for good, if that were its only reaction. A layer's group that leaves as a molecule counts as lost only once it's in the gas. The rate includes the wait for a molecule, so it can't exceed the collisions, and methods that all reach that limit may still differ on the barrier. Tunnelling, other conformers and a weakly bound molecule's free gliding are left out, so the spread isn't the whole error. These are single steps on an ideal face, and not rates of growth.", "celsius": [150, 250, 350, 450], "gas_pressure_Pa": 10, "log10_collisions_with_a_site_per_second": [5.3, 5.2, 5.2, 5.1], "the_whole_molecule": {"vibrations": "calculated", "entropy_of_adsorption_J_per_mol_K_at_250_C_and_1_bar": -95, "desorption": {"log10_rate_constant_per_second": {"r²SCAN+rVV10": ["at once", "at once", "at once", "at once"], "rev-vdW-DF2": ["at once", "at once", "at once", "at once"], "optB88-vdW": ["at once", "at once", "at once", "at once"], "HSE06-D3(BJ)": ["at once", "at once", "at once", "at once"], "ωB97M-V": ["at once", "at once", "at once", "at once"]}}, "log10_share_of_sites_taken_if_it_did_not_react": {"r²SCAN+rVV10": [-9.0, -9.0, -9.0, -8.9], "rev-vdW-DF2": [-9.2, -9.2, -9.2, -9.1], "optB88-vdW": [-8.8, -8.8, -8.8, -8.8], "HSE06-D3(BJ)": [-8.9, -8.9, -8.9, -8.9], "ωB97M-V": [-8.6, -8.7, -8.7, -8.7], "spread": [0.6, 0.5, 0.5, 0.4]}}, "reactions": [{"equation": "C₂H₅O* + H₂ → EtOH + H*", "vibrations": "calculated", "over_its_transition_state_from_the_bound_molecule": {"log10_prefactor_per_second_at_250_C": 11.3, "arrhenius_activation_energy_eV_at_250_C": {"r²SCAN+rVV10": 1.45, "rev-vdW-DF2": 1.4, "optB88-vdW": 1.49, "HSE06-D3(BJ)": 1.48, "ωB97M-V": 1.66}, "log10_rate_constant_per_second": {"r²SCAN+rVV10": [-5.9, -2.6, -0.4, 1.2], "rev-vdW-DF2": [-5.3, -2.1, 0.0, 1.6], "optB88-vdW": [-6.4, -3.0, -0.7, 0.9], "HSE06-D3(BJ)": [-6.3, -2.9, -0.6, 1.0], "ωB97M-V": [-8.4, -4.6, -2.1, -0.2], "spread": [3.1, 2.5, 2.1, 1.8]}}, "log10_reverse_rate_constant_per_second": {"r²SCAN+rVV10": [12.8, 12.8, 12.8, 12.9], "rev-vdW-DF2": [12.6, 12.6, 12.7, 12.8], "optB88-vdW": [12.7, 12.7, 12.8, 12.8], "HSE06-D3(BJ)": [12.2, 12.3, 12.4, 12.5], "ωB97M-V": [12.0, 12.2, 12.3, 12.4], "spread": [0.8, 0.6, 0.5, 0.5]}, "desorption_of_its_by_product": {"log10_prefactor_per_second_at_250_C": 18.1, "arrhenius_activation_energy_eV_at_250_C": {"r²SCAN+rVV10": 0.69, "rev-vdW-DF2": 0.58, "optB88-vdW": 0.72, "HSE06-D3(BJ)": 0.54, "ωB97M-V": 0.61}, "log10_rate_constant_per_second": {"r²SCAN+rVV10": [9.9, 11.4, 12.5, "at once"], "rev-vdW-DF2": [11.2, 12.5, "at once", "at once"], "optB88-vdW": [9.5, 11.2, 12.3, 13.1], "HSE06-D3(BJ)": [11.7, 12.9, "at once", "at once"], "ωB97M-V": [10.9, 12.3, "at once", "at once"], "spread": [2.2, 1.7, null, null]}}, "log10_chance_that_a_colliding_molecule_reacts_before_it_leaves": {"r²SCAN+rVV10": [-23.0, -18.2, -15.0, -13.0], "rev-vdW-DF2": [-21.2, -16.9, -14.4, -12.7], "optB88-vdW": [-23.6, -18.6, -15.3, -13.2], "HSE06-D3(BJ)": [-21.0, -17.1, -14.7, -13.0], "ωB97M-V": [-23.4, -18.7, -16.0, -14.1], "spread": [2.6, 1.8, 1.6, 1.4]}, "log10_rate_per_site_per_second": {"r²SCAN+rVV10": [-17.8, -13.0, -9.8, -7.9], "rev-vdW-DF2": [-16.0, -11.7, -9.2, -7.6], "optB88-vdW": [-18.3, -13.4, -10.2, -8.1], "HSE06-D3(BJ)": [-15.8, -11.9, -9.5, -7.9], "ωB97M-V": [-18.1, -13.5, -10.8, -9.0], "spread": [2.5, 1.8, 1.6, 1.4]}}]}, "notes_on_the_results": {"doubts": ["The layer is crowded, in that its weakest molecule gains 0.3 eV less than a lone one in r²SCAN+rVV10. Any one molecule's loss can relieve that, so a fast loss may only thin the layer."]}, "run_times": ["r²SCAN+rVV10 relaxation, with the learned potential PET-MAD choosing the steps, 5 runs (140 to 149 atoms): 51 to 166 s each on 16 vCPUs (AMD EPYC).", "r²SCAN+rVV10 single point, with a search for lower electronic states, 8 runs (140 to 149 atoms): 51 to 70 s each on 16 vCPUs (AMD EPYC).", "r²SCAN+rVV10 relaxation of a molecule in the DFT code, with the learned potential PET-MAD choosing the steps, 2 runs (2 to 9 atoms): 13 to 34 s each on 8 vCPUs (AMD EPYC).", "r²SCAN+rVV10 single point of a molecule in the DFT code, with a search for lower electronic states, 2 runs (2 to 9 atoms): 18 to 38 s each on 8 vCPUs (AMD EPYC).", "search for the step's paths with the learned potential PET-MAD and D3(BJ) (149 atoms): 6,319 s on 32 vCPUs (AMD EPYC).", "r²SCAN+rVV10 search for saddles and their ends in the DFT code, with the learned potential PET-MAD choosing the steps (149 atoms): 937 s on 16 vCPUs (AMD EPYC).", "anneals by molecular dynamics, and relaxations with a learned potential, and not DFT (140 atoms): 34 s on one shared H100.", "rev-vdW-DF2 single point of a molecule in the DFT code, with a search for lower electronic states, 2 runs (2 to 9 atoms): 10 to 37 s each on 8 vCPUs (AMD EPYC, Intel Xeon).", "optB88-vdW single point of a molecule in the DFT code, with a search for lower electronic states, 2 runs (2 to 9 atoms): 10 to 25 s each on 8 vCPUs (AMD EPYC).", "HSE06-D3(BJ) single point of a molecule in the DFT code, with a search for lower electronic states, 2 runs (2 to 9 atoms): 9 to 28 s each on 8 vCPUs (AMD EPYC).", "ωB97M-V single point of a molecule in the DFT code, with a search for lower electronic states, 2 runs (2 to 9 atoms): 25 to 70 s each on 8 vCPUs (AMD EPYC).", "rev-vdW-DF2 single point, with a search for lower electronic states (147 atoms): 36 s on 16 vCPUs (AMD EPYC).", "optB88-vdW single point, with a search for lower electronic states (147 atoms): 45 s on 16 vCPUs (AMD EPYC).", "HSE06-D3(BJ) single point, with a search for lower electronic states (147 atoms): 20 s on one H200.", "ωB97M-V single point, with a search for lower electronic states (147 atoms): 23 s on one H200.", "rev-vdW-DF2 single points on 4 structures in the DFT code, with a search for lower electronic states (149 atoms): 153 s on 16 vCPUs (AMD EPYC).", "optB88-vdW single points on 4 structures in the DFT code, with a search for lower electronic states (149 atoms): 226 s on 16 vCPUs (AMD EPYC).", "HSE06-D3(BJ) single points on 4 structures in the DFT code, with a search for lower electronic states (149 atoms): 57 s on one H200.", "ωB97M-V single points on 4 structures in the DFT code, with a search for lower electronic states (149 atoms): 105 s on one H200.", "r²SCAN+rVV10 force constants by finite differences in the DFT code, 6 runs (140 to 149 atoms): 47 to 953 s each on 16 vCPUs (AMD EPYC).", "r²SCAN+rVV10 force constants by finite differences in the DFT code, 2 runs (2 to 9 atoms): 25 to 233 s each on 8 vCPUs (AMD EPYC)."]}